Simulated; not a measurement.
{"formula": "CrCo5Pt6", "space_group": "Immm", "property": "Bader charges", "method": {"name": "r²SCAN, with Bader's analysis of the density", "program": "our DFT code", "known_error": "In our tests on over 100 crystals, our DFT code's and VASP's mean charges of an element differed by 0.01 e in the median, and by about 0.3 e at most, in perchlorates, where our DFT code's match a calculation with all the electrons."}, "notes": ["Sites are numbered by element in the order of the structure's list, and are given only where an element's atoms differ by 0.05 e or more.", "A Bader charge is not an oxidation state: in a salt it's usually smaller, and in an alloy it also counts how the atoms share the space.", "Our own script averages the atoms' charges, and gives any maximum of the density on a bond between two like atoms of a non-metal or metalloid to those atoms.", "Electrons between the atoms, as in an electride, count as an atom's unless the density has a maximum there.", "The values leave out spin–orbit coupling.", "The remaining notes are on the crystal's structure and ground state.", "r²SCAN puts the magnetic metals Cr, Fe and Co too low in energy beside many of their compounds, so one that has been made can seem unstable, most of all where that element is among its competing phases.", "r²SCAN can give a metal moments that are too large, or that the real one lacks, and can choose the wrong order."], "structure": {"cell": {"a": 3.808, "b": 7.479, "c": 11.436}, "sites": [["Cr", "2a", 0, 0, 0], ["Co", "2d", 0.5, 0, 0.5], ["Co", "4i", 0, 0, 0.3339], ["Co", "4j", 0.5, 0, 0.1706], ["Pt", "4h", 0, 0.2493, 0.5], ["Pt", "8l", 0, 0.2496, 0.1672]], "relaxed_in": "r²SCAN", "starting_structure": "a calculated one from the Alexandria database"}, "values": {"mean_charges_e": {"Cr": 1.11, "Co": 0.55, "Pt": -0.65}, "charges_of_unlike_sites_e": {"Co1": 0.58, "Co2": 0.58, "Co3": 0.52}, "mean_basin_volumes_Å3": {"Cr": 9.4, "Co": 10.2, "Pt": 17.1}}, "ground_state": {"method": "r²SCAN", "program": "our DFT code", "energy_above_hull_meV_per_atom": 19, "magnetic_order": "ferrimagnetic"}, "run_times": {"this_property": ["Our DFT code, r²SCAN single point with Bader charges (12 atoms, 540 k-points, spin-polarised): 41 s on 16 vCPUs (Intel Xeon)."]}}